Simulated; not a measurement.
{"formula": "CoCl2", "space_group": "R-3m", "property": "a calculation that gave no result", "of": "relaxed structure and ground state", "method": {"name": "r²SCAN-L", "program": "VASP 6.6.1", "in_general": "The crystal is relaxed with density functional theory in VASP, a plane-wave PAW code, using r²SCAN-L, a meta-GGA functional that takes the density's Laplacian in place of the orbitals' kinetic energy, with spin. DFT starts from a learned potential's guess (PET-MAD or PET-OMat) where that lies near the starting structure, and from the starting structure too where the guess goes far. A few collinear magnetic orders are tried wherever a moment survives, and the relaxation keeps the starting symmetry unless such an order lowers it. All this is at 0 K, for perfectly ordered crystals, without zero-point energy, spin–orbit coupling, a Hubbard U or long-range dispersion forces. VASP gives the energies, forces and stresses, and our own optimiser moves the atoms and the cell, with the stress corrected for the finite cutoff. With moments it converges badly in VASP at these settings. In our tests on 16 small magnets a tenth of its runs failed, and only four crystals had a result after four or more hours on 16 CPUs. Four elements that it doesn't take here converged in it to energies that seem too low by over 0.1 eV per atom, and a compound could do the same."}, "notes": ["Its times may leave out other runs that it had begun."], "structure": {"relaxed_in": null, "starting_structure": "a measured one from the Crystallography Open Database", "before_relaxation": {"space_group": "R-3m", "cell": {"a": 3.543, "c": 17.431}, "sites": [["Co", "3a", 0, 0, 0], ["Cl", "6c", 0, 0, 0.25]]}}, "notes_on_the_results": {"notes": ["The electrons settled in another state when the bands were calculated."]}, "run_times": {"this_calculation": ["VASP, r²SCAN-L single point, 26 runs: from 46 s (3 atoms, 200 k-points, spin-polarised, light settings) to 22 min (6 atoms, 196 k-points, spin-polarised) on 4 vCPUs, summing to 1.8 h.", "VASP, r²SCAN-L single point, 12 runs (spin-polarised): from 2.9 min (6 atoms, 96 k-points, light settings) to 87 min (12 atoms, 225 k-points) on 16 vCPUs, summing to 3.5 h.", "VASP, r²SCAN-L single point (12 atoms, 512 k-points, spin-polarised): 27 min on 32 vCPUs (AMD EPYC).", "The learned potential PET-OMat, finite-difference Hessian to precondition DFT's relaxation, 18 runs: from 8 s to 13 s (both of those: 3 atoms) on 4 vCPUs, summing to 3.3 min.", "VASP, r²SCAN-L relaxation, 3 runs (3 atoms, spin-polarised): from 17 min (49 k-points, 6 steps) to 60 min (81 k-points, 14 steps) on 4 vCPUs (AMD EPYC), summing to 2.1 h.", "VASP, r²SCAN-L relaxation, 12 runs (spin-polarised): from 8.5 min (3 atoms, 432 k-points, 4 steps) to 86 min (3 atoms, 375 k-points, 7 steps) on 16 vCPUs, summing to 9.0 h.", "VASP, r²SCAN-L relaxation (6 atoms, 1,024 k-points, spin-polarised, 18 steps): 71 min on 32 vCPUs (AMD EPYC).", "VASP, r²SCAN-L relaxation, with its SCF unconverged, 3 runs (3 atoms, 108 k-points, spin-polarised): 25 to 64 min each on 4 vCPUs (AMD EPYC), summing to 1.9 h.", "VASP, r²SCAN-L relaxation, with its SCF unconverged, 2 runs (spin-polarised): 2.5 h (12 atoms, 48 k-points) and 5.8 h (3 atoms, 375 k-points) on 16 vCPUs (AMD EPYC).", "VASP, check of an input that wasn't run, unfinished, 2 runs: 2 s each on 4 vCPUs (AMD EPYC).", "VASP, check of an input that wasn't run, unfinished, 2 runs: 1 to 2 s each on 16 vCPUs (AMD EPYC).", "VASP, r²SCAN-L relaxation, unconverged (3 atoms, 108 k-points, spin-polarised, 26 steps): 5.0 h on 4 vCPUs (AMD EPYC).", "VASP, r²SCAN-L relaxation, unfinished (12 atoms, 48 k-points, spin-polarised): 6.0 h on 16 vCPUs (AMD EPYC).", "VASP, r²SCAN-L single point with band energies, 3 runs (3 atoms, 75 k-points, bands at 289 k-points, spin-polarised): 3.7 to 4.8 min each on 4 vCPUs (AMD EPYC), summing to 13 min.", "Together these used 525 vCPU-hours."]}}